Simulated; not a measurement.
{"kind": "a ferroelectric domain wall in a random alloy", "material": "Al₀.₈₃₃B₀.₁₆₇N", "phase": "wurtzite (P6₃mc), whose non-polar parent has flat hexagonal layers. That phase is assumed, and needn't be the stable one, nor switch in practice", "condition": "on its own relaxed lattice", "wall": "180° wall on (21-30), an IDB* with a kink every 2½ cells, whose step moves those kinks", "method": "Plane-wave PAW DFT at 0 K, with no applied field and no zero-point energy, in the DFT code, whose builds are named with the runs below. The main method is r²SCAN+rVV10, on whose forces the structures were relaxed. The periodic cell has 216 sites and two walls, and is 27 Å long. It holds one random arrangement (number 1), with the guests spread evenly over the planes, and its lattice is the single domain's, relaxed in the host's shape. The wall's energy is the mean of four walls, from two cells in which the domains have changed places, so that the alloy's local preference for either domain cancels. One wall was then put at four places, 1.0 Å apart, which climbing elastic bands join. The learned potential PET-MAD proposed starts and steps. It relaxed 6 shaken copies of each single domain, 11 of each place of the wall and several starting paths for each band, and DFT tried the lowest. A copy of a single domain in which a row had reversed wasn't counted, though in a rich alloy one can be lower. The values in r²SCAN, PBEsol, LDA and HSE06 are single points on the main method's structures, stretched as each one's lattice of the pure host is, which tend to agree better than separate relaxations would. In a rich alloy the pure host's stretch leaves the other methods under stress. The DFT code's energies are on a shifted 2×2×1 k-mesh, at a cutoff of 540 eV (510 in HSE06). Its search for lower electronic states was on for each of those points, which were closed shells, without spin. Each step reverses only two columns, so its barrier goes by the few cations in those, and no mean is given.", "numerical_checks": "One arrangement in a small cell is only a sample. Along one series of AlScN the wall's energy strayed from a smooth trend by up to about 20%. Barriers hold only for the cell that is named, since in AlN eight lone defects' effects on one changed by 100% of their mean size, on average, in a cell of twice the area.", "series": ["The 180° wall on (21-30), an IDB* with a kink every 2½ cells, whose step moves those kinks, in AlN alloyed with B, in arrangement 1, changing the share of its Al that is replaced", "The 180° wall on (21-30), an IDB* with a kink every 2½ cells, whose step moves those kinks, in AlN with about 17% of its Al replaced, in arrangement 1, changing the guests"], "lab_check": "No measured barrier or binding energy was found, nor any directly measured wall energy, so those are unchecked. The main method met five of six marks on walls' structure and gap, which were set beforehand. At GaN's (10-10) wall one domain's Ga layers lie 7.5 pm along c from the other's N layers, against a measured 8 ± 1 (7% less), and the wall expands by 4.7 pm, against 0 ± 4, which is the miss (1.7% of the planes' spacing; Labat et al., doi:10.1021/acsnano.5b03857). That plane is lower than (11-20), as is seen. The gap there is unchanged within 0.4%, where luminescence suggests a fall of 0.55% (arXiv:1607.04036). That met its mark only barely, so small changes of a gap shouldn't be trusted. In GaN with 31% Sc, the steps between facing columns are 2% larger for the metals, and 15% smaller for N, than those imaged in a film that its authors modelled at that share (arXiv:2312.08645).", "doubts": ["Some of these results are doubtful; see the notes after them."], "wall_energy_mJ_per_m2": {"r²SCAN+rVV10": 310, "r²SCAN": 290, "PBEsol": 315, "LDA": 339, "HSE06": 300}, "agreement": "The methods agree on the sign of the wall's energy, and span 14% of the largest value.", "frame": "The wall lies in the xy plane, with the domain A above it and B below, and a step moves it upwards, so that B grows. From the non-polar parent, A's cations are shifted against its anions towards +x, and B's towards −x, and at a 90° wall both towards +z as well. A row is a line of atoms along x.", "steps": [{"band": 1, "cations_in_the_rows_that_reverse": {"Al": 3, "B": 1}, "top_over_its_first_and_last_end_eV": {"r²SCAN+rVV10": [0.377, 0.203], "r²SCAN": [0.296, 0.109], "PBEsol": [0.506, 0.36], "LDA": [0.638, 0.5], "HSE06": [0.359, 0.163]}, "highest_climb_between_its_images_upwards_and_downwards_eV": {"r²SCAN+rVV10": [0.38, 0.55]}}, {"band": 2, "cations_in_the_rows_that_reverse": {"Al": 3, "B": 1}, "barrier_upwards_and_downwards_eV": {"r²SCAN+rVV10": [0.493, 0.824], "r²SCAN": [0.486, 0.822], "PBEsol": [0.53, 0.853], "LDA": [0.574, 0.897], "HSE06": [0.527, 0.882]}}], "in_r²SCAN+rVV10": {"lattice_Å": {"a": 3.022, "c": 4.842}, "shift_between_the_domains_as_a_share_of_the_pure_host's": 0.987, "wall's_area_in_the_cell_Å2": 77.4, "pure_host's_wall_energy_mJ_per_m2": 292, "bonds_and_charges": {"about": "An ion's neighbours are the counter-ions within 1.27 times the mean of its three shortest bonds.", "in_a_single_domain": {"Al": {"ions_by_number_of_neighbours": {"4": 90}, "shortest_mean_longest_bond_Å": [1.818, 1.878, 1.964], "least_and_most_Bader_charge": [2.49, 2.51]}, "N": {"least_and_most_Bader_charge": [-2.51, -2.17]}, "B": {"ions_by_number_of_neighbours": {"3": 1, "4": 17}, "shortest_mean_longest_bond_Å": [1.5, 1.658, 1.836], "least_and_most_Bader_charge": [2.16, 2.23]}}, "within_2.9_Å_of_the_walls": {"Al": {"ions_by_number_of_neighbours": {"4": 40}, "shortest_mean_longest_bond_Å": [1.804, 1.871, 1.966], "least_and_most_Bader_charge": [2.49, 2.51]}, "N": {"least_and_most_Bader_charge": [-2.51, -2.17]}, "B": {"ions_by_number_of_neighbours": {"4": 8}, "shortest_mean_longest_bond_Å": [1.549, 1.659, 1.84], "least_and_most_Bader_charge": [2.17, 2.22]}}}}, "gap_on_the_k-mesh,_which_misses_Γ,_in_a_single_domain_and_with_the_walls_eV": {"r²SCAN+rVV10": [4.33, 4.27], "HSE06": [5.08, 5.03]}, "structure_in_r²SCAN+rVV10": {"about": "The atoms within 2.9 Å of the plane where the domains were joined, in Å.", "cell": [[9.683, 0.0, 0.0], [0.0, 7.994, 0.0], [-0.16, 2.718, 26.775]], "atoms": ["Al -0.414 2.301 -2.653", "N 2.614 2.369 -2.569", "Al 4.460 2.229 -2.574", "N 7.380 2.277 -2.603", "Al 2.027 4.121 -2.275", "N 0.162 4.032 -2.327", "Al 6.870 4.045 -2.358", "N 5.005 4.030 -2.431", "Al -0.268 7.437 -1.680", "N 2.689 7.288 -1.602", "B 4.351 7.435 -1.587", "N 7.558 7.432 -1.658", "Al 2.094 1.091 -1.336", "N 0.189 1.160 -1.372", "Al 6.830 1.087 -1.268", "N 4.911 1.019 -1.182", "Al -0.373 4.631 -0.677", "N 2.585 4.800 -0.624", "Al 4.487 4.656 -0.762", "N 7.399 4.630 -0.674", "B 2.046 6.235 -0.371", "N 0.419 6.281 -0.405", "Al 6.883 6.361 -0.348", "N 4.999 6.436 -0.538", "Al 0.190 1.752 0.368", "N 2.055 1.759 0.385", "B 5.156 1.650 0.388", "N 6.846 1.597 0.541", "Al 2.708 3.441 0.660", "N -0.331 3.461 0.743", "Al 7.446 3.377 0.719", "N 4.635 3.229 0.536", "Al 0.311 6.906 1.331", "N 2.235 6.748 1.276", "Al 5.006 6.959 1.273", "N 6.964 7.040 1.436", "Al 2.721 0.571 1.576", "N -0.548 0.570 1.605", "B 7.498 0.559 1.677", "N 4.563 0.739 1.492", "Al 0.319 4.089 2.362", "N 2.203 4.216 2.294", "Al 5.045 4.002 2.233", "N 6.905 4.090 2.317", "B 2.697 5.718 2.480", "N -0.250 5.831 2.773", "Al 7.546 5.779 2.732", "N 4.317 5.739 2.544"]}, "notes_on_the_results": {"doubts": ["Band 1 passes a form that lies at least 172 meV below both its ends (31% of its height), which the values leave out.", "Band 3 has more humps than its images resolve, so a lower form or path may have been missed."]}, "run_times": ["r²SCAN+rVV10 relaxation of the unit cell, with starts or steps proposed by the learned potential PET-MAD, and its Berry phases (4 atoms): 26 s on 8 vCPUs (AMD EPYC).", "r²SCAN+rVV10 relaxations and elastic bands of a clean wall in the DFT code, with starts or steps proposed by the learned potential PET-MAD (108 atoms): 710 s on 8 vCPUs (AMD EPYC).", "r²SCAN+rVV10 single points, with a search for lower electronic states (108 atoms): 142 s on 8 vCPUs (AMD EPYC).", "r²SCAN+rVV10 relaxations of the alloy's two single domains, in the DFT code, with starts or steps proposed by the learned potential PET-MAD (216 atoms): 382 s on 8 vCPUs (AMD EPYC).", "r²SCAN+rVV10 relaxations of the alloy with the wall at one place, in the DFT code, with starts or steps proposed by the learned potential PET-MAD, 5 runs (216 atoms): 185 to 299 s each on 8 vCPUs (AMD EPYC).", "r²SCAN+rVV10 elastic bands of one step of the wall, in the DFT code, with starts or steps proposed by the learned potential PET-MAD, 3 runs (216 atoms): 1,521 to 1,917 s each on 8 vCPUs (AMD EPYC).", "r²SCAN+rVV10 single points, with a search for lower electronic states (216 atoms): 438 s on 16 vCPUs (AMD EPYC).", "r²SCAN relaxation of the unit cell, with starts or steps proposed by the learned potential PET-MAD, and its Berry phases (4 atoms): 22 s on 8 vCPUs (AMD EPYC).", "r²SCAN single points, with a search for lower electronic states (216 atoms): 305 s on 16 vCPUs (AMD EPYC).", "PBEsol relaxation of the unit cell, with starts or steps proposed by the learned potential PET-MAD, and its Berry phases (4 atoms): 20 s on 8 vCPUs (AMD EPYC).", "PBEsol single points, with a search for lower electronic states (216 atoms): 151 s on 16 vCPUs (AMD EPYC).", "LDA relaxation of the unit cell, with starts or steps proposed by the learned potential PET-MAD, and its Berry phases (4 atoms): 17 s on 8 vCPUs (AMD EPYC).", "LDA single points, with a search for lower electronic states (216 atoms): 147 s on 16 vCPUs (AMD EPYC).", "HSE06 relaxation of the unit cell, with starts or steps proposed by the learned potential PET-MAD (4 atoms): 19 s on 8 vCPUs (AMD EPYC).", "HSE06 single points, with a search for lower electronic states (216 atoms): 110 s on one H200."]}